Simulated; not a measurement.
{"formula": "Na2AgPtO4", "space_group": "P2/m", "property": "altermagnetism and spin splitting", "method": {"name": "r²SCAN", "program": "dft", "known_error": "Its classing of a given order agreed with a second analysis for all 137 antiferromagnets in our tests, so it is as sure as the calculated order and structure."}, "notes": ["These values belong to the calculated collinear order, which may well not be the real one, and another order would have others.", "In the calculated order, spins are opposed in half of the Ag–Ag pairs at 3.12 Å. The real crystal's pattern can be another.", "The values leave out spin–orbit coupling.", "The remaining notes are on the crystal's structure and ground state.", "A non-collinear magnetic order, of which none was calculated, may be lower.", "r²SCAN can choose the wrong magnetic order, or give one to a crystal that really has none."], "caution": "The crystal's structure or ground state is in some doubt; see the notes after the results.", "values": {"is_altermagnet": false, "largest_spin_moment_within_a_sphere_μB": 0.36}, "structure": {"cell": {"a": 5.727, "b": 3.12, "c": 6.128, "beta": 117.35}, "sites": [["Na", "1a", 0, 0, 0], ["Na", "1h", 0.5, 0.5, 0.5], ["Ag", "1c", 0, 0, 0.5], ["Pt", "1e", 0.5, 0.5, 0], ["O", "2m", 0.459, 0, 0.1962], ["O", "2n", 0.1091, 0.5, 0.7748]], "relaxed_in": "r²SCAN", "starting_structure": "a calculated one from the Alexandria database"}, "ground_state": {"method": "r²SCAN", "program": "dft", "energy_above_hull_meV_per_atom": 30, "magnetic_order": "antiferromagnetic"}, "notes_on_the_results": {"notes": ["It isn't an altermagnet, since a translation takes one spin's atoms to the other's, which makes the two spins' bands the same at every k-point. None of the orders that were searched is one.", "The remaining notes are on the crystal's structure and ground state.", "In its magnetic order, a distortion shifts atoms by up to 0.05 Å, which is averaged out in the structure that is given.", "Without a U, the gap in r²SCAN of a compound with moments on an open d shell can be several times too narrow."]}}